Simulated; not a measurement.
{"formula": "Sb2PoSe2", "space_group": "R3m", "property": "band gap", "method": {"name": "HSE06, without phonons or spin–orbit coupling, but for the values that name the coupling", "program": "dft", "known_error": "We have no test against measurement on compounds of Po or At, and in our tests on 56 of Tl, Pb or Bi, HSE06 without spin–orbit coupling missed the measured gap by 0.5 eV on average, and was usually too wide."}, "notes": ["HSE06's band edges were sought on its k-mesh, at points where the ground state's bands lie at or near their edges, and where its own levels pointed to a narrower gap. So a place that symmetry doesn't fix is usually taken from those bands, and is only rough.", "The change that spin–orbit coupling makes to the gap is from HSE06 made self-consistent with it.", "In our tests on 16 gaps under 4 eV, HSE06 with the coupling was 0.2 eV narrower than measured on average, and it can be 1 eV narrower in an ionic crystal.", "Coordinates of k are in the reciprocal axes of the conventional cell.", "The remaining notes are on the crystal's structure and ground state.", "Rough estimates, from structures that learned potentials relaxed, put some other structures of this formula higher, and DFT didn't calculate them.", "Nearly all the compounds of Po from which the hull is built are copies of like elements' compounds, so a missing competing phase is likelier than usual."], "caution": "Some of these results are doubtful; see the notes after them.", "structure": {"cell": {"a": 4.158, "c": 29.439}, "sites": [["Sb", "3a", 0, 0, 0], ["Sb", "3a", 0, 0, 0.2099], ["Po", "3a", 0, 0, 0.396], ["Se", "3a", 0, 0, 0.6028], ["Se", "3a", 0, 0, 0.8256]], "relaxed_in": "r²SCAN+rVV10", "starting_structure": "a guess, made by putting other elements into another crystal's structure, with its cell estimated from like compounds, by learned potentials and a fit to DFT's volumes"}, "values": {"band_gap_eV": 0.66, "gap_type": "direct", "valence_top_at": "near k = (0.01, 0.04, 0.13)", "conduction_bottom_at": "near k = (0.01, 0.04, 0.13)", "least_direct_gap_eV": 0.66, "band_gap_with_spin_orbit_eV": 0.0}, "ground_state": {"method": "r²SCAN+rVV10", "program": "dft", "energy_above_hull_meV_per_atom": 6, "band_gap_eV": 0.52, "band_gap_with_spin_orbit_eV": 0.0, "magnetic_order": "none"}, "notes_on_the_results": {"notes": ["With the coupling, any gap is under 0.05 eV."]}, "run_times": {"this_property": ["HSE06 single point with band energies (5 atoms, 121 k-points, bands at 9 k-points): 78 s on 16 vCPUs (Intel Xeon).", "HSE06+SOC single point with band energies, 4 runs (5 atoms, 121 k-points): from 6.9 min (bands at 2 k-points) to 22 min (bands at 18 k-points) on 16 vCPUs, summing to 62 min.", "Together these used 17 vCPU-hours."]}}